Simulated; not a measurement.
{"step": "Al(CH3)3* + RhF6* → Al(CH3)3F* + RhF5*", "face": "RhAl(110)", "about": "Part of a network of reactions for the thermal atomic layer deposition of RhAl on itself. The slab was cut from the crystal at rev-vdW-DF2's lattice (a = 2.990 Å), and is 6.4 Å thick, with its lowest 50% of atoms held and Al and Rh outermost. In rev-vdW-DF2 it had the lowest surface energy of 8 endings of 5 low-index faces that aren't polar, each in its smallest cell, at chemical potentials midway between those of the film's equilibria with its two neighbouring solids. In rev-vdW-DF2's tests of this slab with Cl, CO and an adatom, a finer k-mesh than the energies' moved an energy of adsorption by up to 0.04 eV (2.3%), a wider cell (where the site was the same) by 0.009 eV (0.5%), and more held layers by 0.06 eV (3.7%), where the percentages are of those energies' mean size.", "method": "Plane-wave PAW DFT in our DFT code. rev-vdW-DF2 made the structures and vibrations, from starts that learned potentials proposed, and r²SCAN+rVV10, optB88-vdW and RPBE are single points on those structures. optB88-vdW is close kin to rev-vdW-DF2, so their agreement shows little, and RPBE has no dispersion, so it binds large fragments too weakly. A star marks what is adsorbed. Each fragment is alone in its cell on a clean face, where a film that grows is crowded and rough. Energies are electronic, with no zero-point energy unless they say so. The slab is Al56Rh56, with its lowest 56 atoms held, in a cell of 1.77 nm² by 25 Å, with a dipole correction. Its k-mesh is 2×2 shifted for structures and 2×2 shifted for energies, which are extrapolated from a Gaussian smearing of 0.2 eV. Each energy had a search for lower electronic states. rev-vdW-DF2's also tested for a magnet, and the other methods have spin only where it found one. Wavenumbers are with the slab held still, so by the reduced mass the stretch of a bond to one of its atoms is too low, by up to about half where that atom is much the lighter. Reactants and products are each at their lowest found, and apart, from runs that aren't among those timed here. For a metal complex that any cycle doses, a whole silane, H2, O2, O3 and N2O, that is only among the forms in which it lands from the gas. Atoms count as bonded within 1.22 times the sum of their covalent radii plus 0.1 Å, and hollows of different stacking aren't told apart.", "search": "The learned potential PET-MAD began 18 scans and 40 guesses with the bonds half made, and refined the lowest, which it also tried at 24 other places. Another learned potential climbed from 32 copies of the lowest tops. DFT tried 1 of the lowest paths, and a lower one may exist. Moves between sites and conformers are taken to be faster than the step. One calculator jumped between all these structures, which is the likely cause of any warning on its trajectory's energy.", "known_errors": ["Against 15 barriers of small molecules on Ru, Rh, Ir and NiAl, derived from measurements (three are those of functionals that match molecular beams, one of them RPBE), the mean absolute error was 0.41 eV (46% of the mean size) in rev-vdW-DF2, 0.50 (55%) in r²SCAN+rVV10, 0.35 (39%) in optB88-vdW and 0.16 (18%) in RPBE. On average rev-vdW-DF2 put the 7 from the gas 0.56 eV (77%) too low, the 5 splittings on the surface 0.29 eV (31%) too low and the 3 recombinations 0.28 eV (22%) too high. In rev-vdW-DF2, 29 differences between them of over 0.2 eV (0.87 on average) were 58% off, and 86% had the right sign. So rev-vdW-DF2 missed our pass mark (0.2 eV and 25%, with differences under 50% off and 85% right in sign). RPBE met it. Trends between faces are barely tested. No measured case had a halogen, a precursor or a large ligand, or was on Mo or a silicide.", "In all 26 whole reactions that were checked against tabulated enthalpies (of metal halides, carbonyls and RuO₄), all four methods put the way from the gaseous precursor to the film too far uphill, by a mean 1.6 to 1.9 eV a molecule (47% to 57% of the mean size). Their spread doesn't show this error, and how it's shared among the steps is unknown.", "A random 162 steps were searched again on PET-MAD alone, about three times as hard and from another seed. In rev-vdW-DF2 its top was over 0.1 eV lower (about 14% of a typical barrier) in 24, and that much higher in 11. Only 10 of the lower ones were converged saddles that lead to the products, and those were at most 0.5 eV lower.", "As a test of the program alone, VASP made r²SCAN+rVV10 single points on the same structures for 1099 steps of smaller fragments without spin. Its barriers differed from our DFT code's by a mean 0.004 eV (0.6% of their mean size), and by at most 0.03."], "outcome": "The top is a saddle that was converged on DFT's forces, with a negative curvature along its mode. DFT relaxations from its two sides gave the structures before and after it. Those could stop at 0.05 eV/Å, so either may be a shelf and no true minimum.", "top_above_the_reactants_eV": {"rev-vdW-DF2": -1.23, "r²SCAN+rVV10": -1.44, "optB88-vdW": -1.2, "RPBE": -0.72, "range": "0.72 eV, 63% of their mean size (0.24 eV without RPBE)"}, "reaction_energy_eV": {"rev-vdW-DF2": -3.38, "r²SCAN+rVV10": -3.64, "optB88-vdW": -3.64, "RPBE": -3.36, "range": "0.28 eV, 8% of their mean size (0.26 eV without RPBE)", "signs": "agree"}, "rates": {"about": "By transition-state theory, at kT/h over the highest in free energy of the top and the two sides, with no tunnelling, diffusion or count of equivalent paths. Where two fragments meet, a constant is per site, and is to be multiplied by both coverages. The adsorbate's atoms vibrate harmonically on a rigid slab, with imaginary modes and those under 50 cm⁻¹ raised to that, which understates the entropy of what is loosely bound.", "°C": [200, 300, 400], "forward": "In every method its free energy only falls, so it's at the theory's ceiling of kT/h, about 1e13 per s.", "backward": {"rev-vdW-DF2_zero_point_change_to_the_top_eV": 0.14, "rev-vdW-DF2_prefactor_over_the_top_at_300_°C_per_s": "4.8e+09", "log10_rate_constant_per_s": {"rev-vdW-DF2": [-24.7, -18.2, -13.7], "r²SCAN+rVV10": [-27.5, -20.5, -15.6], "optB88-vdW": [-27.5, -20.5, -15.6], "RPBE": [-24.5, -18.1, -13.5], "range": [3.0, 2.4, 2.1], "range_without_RPBE": [2.8, 2.3, 1.9]}}}, "in_rev-vdW-DF2": {"apart": {"Al(CH3)3*": "Al to 2 Al and 2 Rh; C to 1 Rh", "RhF6*": "Rh to 1 Al; F to 1 Al (×3)", "Al(CH3)3F*": "H to 1 Rh (×2); F to 1 Al", "RhF5*": "Rh to 1 Rh; F to 1 Al (×4)"}, "along_the_path": {"before": {"eV_against_the_top_on_the_structures_mesh": -0.05, "parting_Rh14–F16_Å": 1.9, "forming_Al1–F16_Å": 3.66, "bonded": "Al to 1 Al and 2 Rh; C to 1 Rh (×2); Rh to 1 Rh; F to 1 Al (×3)"}, "top": {"eV_against_the_top_on_the_structures_mesh": 0.0, "parting_Rh14–F16_Å": 1.92, "forming_Al1–F16_Å": 3.08, "bonded": "Al to 1 Al and 2 Rh; C to 1 Rh (×2); Rh to 1 Rh; F to 1 Al (×3)"}, "after": {"eV_against_the_top_on_the_structures_mesh": -4.25, "parting_Rh14–F16_Å": 3.97, "forming_Al1–F16_Å": 1.68, "bonded": "Al to 1 Al and 2 Rh; C to 1 Al and 1 Rh; C to 1 Rh; Rh to 1 Al and 1 Rh; F to 1 Al (×5)"}}, "at_the_top": {"bonds_to_the_slab_Å": {"Al1–Rh(s)": [2.49, 2.54], "Al1–Al(s)": [2.81], "C2–Rh(s)": [2.27], "C6–Rh(s)": [2.29], "Rh14–Rh(s)": [2.94], "F17–Al(s)": [1.77], "F19–Al(s)": [1.78], "F20–Al(s)": [1.78]}, "own_bonds_Å": {"Al1–C2": 2.29, "Al1–C6": 2.21, "Al1–H7": 2.01, "Al1–C10": 1.96, "Rh14–F15": 1.87, "Rh14–F16": 1.92, "Rh14–F17": 2.25, "Rh14–F18": 1.89, "Rh14–F19": 2.14, "Rh14–F20": 2.27}, "bader_charge_e": -1.86, "bader_charges_e": {"Al1": 2.11, "C2": -0.48, "C6": -0.46, "C10": -0.71, "Rh14": 1.52, "F15": -0.49, "F16": -0.57, "F17": -0.82, "F18": -0.54, "F19": -0.81, "F20": -0.82}, "work_function_eV": {"clean": 5.02, "with_it": 5.78}, "d_band_centre_of_the_bonded_atoms_when_clean_eV": -1.62, "largest_move_of_a_slab_atom_Å": 0.32, "wavenumbers_cm-1": "55i 46 58 75 78 98 109 126 131 144 150 162 185 190 194 203 215 219 227 235 237 253 263 270 305 326 345 364 396 450 456 459 532 592 612 617 629 652 680 706 736 745 1190 1206 1260 1354 1371 1390 1401 1406 1440 2719 2829 2862 2923 2936 2995 3005 3016 3047", "structure_Å": "Al1 0.00 0.00 2.00; C2 1.81 1.39 2.12; H3 2.42 0.59 2.55; H4 1.11 1.79 2.90; H5 2.48 2.27 2.00; C6 -2.19 -0.23 2.19; H7 -1.73 0.49 2.91; H8 -3.18 0.27 2.14; H9 -2.32 -1.18 2.71; C10 0.55 -1.13 3.50; H11 -0.13 -1.98 3.63; H12 0.56 -0.56 4.45; H13 1.57 -1.53 3.35; Rh14 -1.13 4.26 2.61; F15 -0.26 5.34 3.86; F16 -0.68 2.62 3.49; F17 -1.51 6.38 1.93; F18 -2.90 4.39 3.26; F19 0.85 4.14 1.82; F20 -2.13 2.53 1.52; Al(s) 0.99 -1.58 -0.10; Rh(s) 1.02 1.09 0.01; Rh(s) -1.49 -0.65 0.05; Rh(s) -1.53 4.60 -0.29; Al(s) -1.54 7.13 0.32; Al(s) 0.93 3.71 0.09; Al(s) -1.45 1.97 -0.03"}}, "notes": ["RhF6* is taken as it lands from the gas, with no full bond from its Rh to the slab. A form with one may be much lower, and may be the one in which it lands on another face.", "Whatever has over nine atoms other than H is in a wider cell than the rest. Each energy is taken against its own cell's clean slab.", "Past the top further bonds part, to give Al(CH3)2F* + RhF4* + CH3* + F*, so the path doesn't end at the equation's products, and any backward rate follows only from detailed balance.", "In rev-vdW-DF2, r²SCAN+rVV10, optB88-vdW, RPBE the top lies below the reactants or the products, so the barrier is only the rise to the higher of those."], "notes_on_the_results": {"doubts": ["The minimum just before the top, with the reactants side by side, lies 1.27 eV below them apart, so the barrier from there is that much higher."]}, "run_times": ["a search for a fragment's poses with the learned potential PET-MAD (125 atoms): 1,026 s on 16 vCPUs (Intel Xeon).", "a search for a step's saddles with the learned potential PET-MAD (132 atoms): 2,386 s on 16 vCPUs (Intel Xeon).", "rev-vdW-DF2 search for a saddle and its ends in our DFT code, with the learned potential PET-MAD choosing the steps (132 atoms): 1,888 s on 16 vCPUs (Intel Xeon).", "rev-vdW-DF2 relaxation of a slab in our DFT code (112 atoms): 67 s on 16 vCPUs (AMD EPYC).", "rev-vdW-DF2 single point on a slab in our DFT code, with a search for lower electronic states, 3 runs (112 to 132 atoms): 44 to 615 s each on 16 vCPUs (AMD EPYC, Intel Xeon).", "r²SCAN+rVV10 single point on a slab in our DFT code, with a search for lower electronic states, 2 runs (112 to 132 atoms): 207 to 352 s each on 16 vCPUs (AMD EPYC, Intel Xeon).", "optB88-vdW single point on a slab in our DFT code, with a search for lower electronic states, 2 runs (112 to 132 atoms): 58 to 66 s each on 16 vCPUs (AMD EPYC).", "RPBE single point on a slab in our DFT code, with a search for lower electronic states, 2 runs (112 to 132 atoms): 44 to 45 s each on 16 vCPUs (AMD EPYC).", "searches for saddles and their ends with a learned potential, and not DFT (132 atoms): 48 s on one shared H100.", "rev-vdW-DF2 force constants of an adsorbate by finite differences in our DFT code, 4 runs (132 atoms): 765 to 1,018 s each on 16 vCPUs (AMD EPYC)."]}